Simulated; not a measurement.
{"formula": "SrCuHgF6", "space_group": "C2", "property": "refractive index and optical absorption", "method": {"name": "r²SCAN by independent particles, moved to HSE06's gap, without excitons, local fields, phonons or spin–orbit coupling", "program": "dft", "known_error": "We have no test on magnets, and in our tests on 54 other crystals with direct gaps over 1.2 eV, it missed the refractive index measured below the gap by 3% on average."}, "notes": ["The onsets share the error of HSE06's gap. In our tests on 44 magnetic insulators of 3d metals, HSE06 missed the measured gap, mostly an edge of absorption, by 0.7 eV on average, and was usually too wide.", "The remaining notes are on the crystal's structure and ground state.", "r²SCAN can choose the wrong magnetic order, or give one to a crystal that really has none."], "caution": "Some of these results are doubtful; see the notes after them.", "structure": {"cell": {"a": 11.358, "b": 8.7, "c": 5.946, "beta": 115.45}, "sites": [["Sr", "2a", 0, 0, 0], ["Sr", "2b", 0, 0.3594, 0.5], ["Cu", "4c", 0.2426, 0.7629, 0.6843], ["Hg", "4c", 0.2029, 0.6233, 0.1283], ["F", "4c", 0.112, 0.2114, 0.8865], ["F", "4c", 0.1132, 0.7902, 0.2825], ["F", "4c", 0.1335, 0.4244, 0.2815], ["F", "4c", 0.1495, 0.1416, 0.4204], ["F", "4c", 0.1502, 0.5806, 0.7195], ["F", "4c", 0.1626, 0.8906, 0.8383]], "relaxed_in": "r²SCAN", "starting_structure": "a calculated one from the Alexandria database"}, "values": {"refractive_index_at_long_wavelengths": 1.54, "electronic_permittivity": 2.37, "refractive_index_at_589_nm": 1.55, "refractive_index_at_589_nm_by_polarisation": {"at 51° from a": 1.52, "along b": 1.56, "at 26° from c": 1.58}, "birefringence_at_long_wavelengths": 0.055, "birefringence_at_589_nm": 0.058, "abbe_number": 63, "onset_of_direct_absorption_at_1_per_μm_eV": 4.3, "onset_above_band_gap_eV": 0.05, "onset_of_direct_absorption_at_10_per_μm_eV": 7.13, "direct_absorption_at_589_nm_per_μm": 0, "efficiency_of_an_ideal_solar_cell_0.5_μm_thick_by_direct_absorption_percent": 0.0}, "ground_state": {"method": "r²SCAN", "program": "dft", "energy_above_hull_meV_per_atom": 60, "magnetic_order": "ferromagnetic", "kind_of_order_is_decided_in_this_method": false}, "notes_on_the_results": {"notes": ["Every transition is moved up by 2.72 eV, which makes the least direct gap 4.26 eV, as in HSE06. That is also its band gap, to within 0.02 eV.", "The transition across r²SCAN's least direct gap, at Γ, is weak: its Kane energy 2|p|²/m is 0.01 eV, as a mean over polarisations. That is summed over the 2 transitions within about 0.03 eV of the lowest. No transition at that point up to 3.0 eV higher has a mean Kane energy of 1 eV.", "The polarisations' onsets lie close together: their spread, from where one reaches 1 per μm to where all do, is 0.07 eV.", "Up to 11 eV, the mean ε₂, smoothed by 0.1 eV, has peaks of 1.8 at 8.4 eV and 0.84 at 10.6 eV.", "The shift exceeds the gap that it corrects, so the strength of the absorption near the edge is uncertain. Where that absorption is strong, the index is uncertain too, even at long wavelengths. In a magnet one shift for all transitions is crude, and those within an ion's own shell, which colour many such crystals, are missing. If p, d or f levels of Hg form a band edge, spin–orbit coupling mixes them, which can brighten a weak or forbidden transition, though not one that parity forbids.", "The remaining notes are on the crystal's structure and ground state.", "The crystal's relaxation began in space group P312 with 9 atoms in the primitive cell, and didn't keep that symmetry.", "The magnetic order is undecided, since the lowest states are too close to rank with confidence.", "The gap depends on the order: in r²SCAN and on the same k-points, another state, with opposed spins and no net moment, has a gap that is 0.05 eV wider.", "Without a U, the gap in r²SCAN of a compound with moments on an open d shell can be several times too narrow."]}, "run_times": {"this_property": ["HSE06 single point with band energies (18 atoms, 30 k-points, bands at 5 k-points, spin-polarised): 91 s on 16 vCPUs (Intel Xeon).", "r²SCAN single point with independent-particle optics (18 atoms, 168 k-points, 84-point k-mesh for the optics, 159 bands, k·p interpolation between the k-points, spin-polarised): 99 s on 16 vCPUs (Intel Xeon).", "r²SCAN single point with independent-particle optics (18 atoms, 168 k-points, 1 k-point for the optics, 37 empty bands, spin-polarised): 59 s on 16 vCPUs (AMD EPYC).", "Together these used 66 vCPU-minutes."]}}